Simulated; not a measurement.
{"formula": "Y2RuIr3P4", "space_group": "P-4m2", "property": "Mössbauer parameters", "of": {"nucleus": "193Ir"}, "method": {"name": "r²SCAN", "program": "dft", "known_error": "These runs use's own PAW data, which differ from the ground state's."}, "notes": ["Spin–orbit coupling is left out, which can move the gradients at and beside Ir. In our tests it moved some heavy elements' by next to nothing, and Bi's in Bi₂Se₃ by over half."], "structure": {"cell": {"a": 4.134, "c": 9.368}, "sites": [["Y", "2g", 0, 0.5, 0.261], ["Ru", "1a", 0, 0, 0], ["Ir", "1b", 0.5, 0.5, 0], ["Ir", "2g", 0, 0.5, 0.6148], ["P", "1c", 0.5, 0.5, 0.5], ["P", "1d", 0, 0, 0.5], ["P", "2g", 0, 0.5, 0.8667]], "relaxed_in": "r²SCAN", "starting_structure": "a calculated one from the Alexandria database"}, "values": {"sites": {"Ir1": {"isomer_shift_mm_per_s": -0.67, "quadrupole_splitting_mm_per_s": -0.97, "Vzz_1e21_V_per_m2": -6.26, "asymmetry": 0, "Vzz_axis": "along c"}, "Ir2": {"isomer_shift_mm_per_s": 0.82, "quadrupole_splitting_mm_per_s": -0.43, "Vzz_1e21_V_per_m2": -2.79, "asymmetry": 0.18, "Vzz_axis": "along c (towards a neighbouring P)"}}, "mean_isomer_shift_mm_per_s": 0.32}, "ground_state": {"method": "r²SCAN", "program": "dft", "energy_above_hull_meV_per_atom": 21, "magnetic_order": "none"}, "notes_on_the_results": {"notes": ["The parameters are for atoms at rest. Velocities are for the γ ray of 73 keV. The splitting has the sign of eQVzz, for the ground level's tabulated quadrupole moment Q of +751 mb (Stone, IAEA, INDC(NDS)-0833, 2021). A site's number counts its element's sites in the structure's order.", "By Löwdin's projections in the DFT code, Ir1's d orbitals hold 8.08 electrons, and dxy + dx²−y² − (dxz + dyz)/2 − dz² is −0.21, with z along the axis of Vzz; Ir2's d orbitals hold 8.05 electrons, and dxy + dx²−y² − (dxz + dyz)/2 − dz² is −0.13, with z along the axis of Vzz. These counts move charge from anions to cations, so they compare only between sites with like neighbours, and to about 0.03 electron. A positive imbalance makes Vzz more positive, but uneven p orbitals, which aren't counted, often outweigh it.", "The isomer shift is against Ir metal, from the density at the nucleus by a straight line that is fitted to the measured shifts of 7 sites. So few sites make the known error itself unsure, and five of them are complex ions, which we calculated in salts of our own choice."]}, "run_times": {"this_property": ["r²SCAN single point with electric field gradients (10 atoms, 2,352 k-points): 2.2 min on 4 vCPUs (Intel Xeon).", "r²SCAN single point with electric field gradients on a coarser k-mesh as a check (10 atoms, 1,152 k-points): 88 s on 4 vCPUs (Intel Xeon).", "r²SCAN single point (10 atoms, 576 k-points): 37 s on 4 vCPUs (AMD EPYC).", "Together these used 17 vCPU-minutes."]}}